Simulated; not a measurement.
{"formula": "RbH2PO4", "space_group": "I-42d", "property": "large polarons", "method": {"name": "r²SCAN, by Fröhlich's model and Feynman's solution of it, from the band masses, the Born charges and the vibrations at Γ", "program": "dft", "known_error": "In our tests on six simple semiconductors and halides, the electrons' coupling lay within 20% of the value that follows from measurements in five (listed by Devreese, arXiv:cond-mat/0004497) and was half of it in CuCl (whose measured phonon we took from memory), and holes, edges of d or f bands and compounds of Pb, Bi or Po weren't tested."}, "notes": ["The remaining notes are on the crystal's structure and ground state.", "A real form can lie above another if it is made at high pressure or temperature. DFT can also misrank two forms, as r²SCAN puts rutile above anatase, and hcp Co above bcc.", "The gap in r²SCAN is typically 20 to 30% too narrow, by our tests."], "caution": "Some of these results are doubtful; see the notes after them.", "values": {"electron_frohlich_coupling": null, "electron_polaron_binding_meV": null, "electron_polaron_mass_m_e": null, "hole_frohlich_coupling": null, "hole_polaron_binding_meV": null, "hole_polaron_mass_m_e": null, "mean_longitudinal_polar_phonon_meV": null}, "structure": {"cell": {"a": 7.565, "c": 7.265}, "sites": [["Rb", "4a", 0, 0, 0], ["H", "8d", 0.3639, 0.25, 0.125], ["P", "4b", 0, 0, 0.5], ["O", "16e", 0.0916, 0.6406, 0.8711]], "relaxed_in": "r²SCAN", "starting_structure": "a calculated one from the Materials Project"}, "ground_state": {"method": "r²SCAN", "program": "dft", "energy_above_hull_meV_per_atom": 10, "magnetic_order": "none"}, "notes_on_the_results": {"notes": ["A vibration at Γ is imaginary, at 761i cm⁻¹, so the crystal would distort. That vibration's kinetic energy is 71% H and 20% P. The model can't be solved with that vibration. ε∞, which doesn't depend on the vibrations, is 2.29.", "The remaining notes are on the crystal's structure and ground state.", "The crystal lies 10 meV per atom above another structure of this formula, one from the Materials Project in space group Fdd2."]}, "run_times": {"this_property": ["r²SCAN DFPT Γ-point phonons, permittivity and Born charges with their ground state (16 atoms, 45 k-points, further k-points of its own for the field's response): 33 s on 16 vCPUs (Intel Xeon).", "r²SCAN single point with band energies (16 atoms, 45 k-points, bands at 49 k-points): 22 s on 4 vCPUs (Intel Xeon).", "r²SCAN single point with band energies (16 atoms, 45 k-points, bands at 92 k-points): 12 s on 16 vCPUs (Intel Xeon).", "Together these used 13 vCPU-minutes."]}}